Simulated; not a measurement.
{"formula": "In4Ga3Sn2", "space_group": "C2/c", "property": "Mössbauer parameters", "of": {"nucleus": "119Sn"}, "method": {"name": "r²SCAN", "program": "dft", "known_error": "In our tests its isomer shifts missed 27 measured ones by 0.12 mm/s on average, and its splittings were typically a quarter off, and too large for tin(II)."}, "notes": ["The parameters are for atoms at rest. Velocities are for the γ ray of 23.87 keV. The splitting has the sign of eQVzz, for the excited level's tabulated quadrupole moment Q of −132 mb (Stone, IAEA, INDC(NDS)-0833, 2021).", "The isomer shift is against CaSnO₃ or SnO₂, from the density at the nucleus by a straight line that is fitted to the measured shifts of 27 sites. How well it ranks similar crystals hasn't been tested.", "Spin–orbit coupling is left out, which can move the gradients at and beside In and Sn. In our tests it moved some heavy elements' by next to nothing, and Bi's in Bi₂Se₃ by over half.", "Where the asymmetry is near 1, the signs and Vzz's axis say little.", "The remaining notes are on the crystal's structure and ground state.", "r²SCAN puts grey tin, the reference for Sn, about 0.1 eV per atom too far below white tin, the metal (against the real difference in Mehl et al., arXiv:2010.07168). So a metal's formation energy can be about 0.1 eV too high for each Sn atom, as our fit to measured intermetallics also finds, with a wide scatter. That changes its energy above the hull only where elemental Sn is a competing phase."], "structure": {"cell": {"a": 11.637, "b": 13.999, "c": 5.972, "beta": 114.96}, "sites": [["In", "8f", 0.0511, 0.1778, 0.0422], ["In", "8f", 0.1595, 0.3209, 0.678], ["Ga", "4e", 0, 0.5161, 0.25], ["Ga", "8f", 0.1258, 0.0031, 0.3495], ["Sn", "8f", 0.1859, 0.3894, 0.2088]], "relaxed_in": "r²SCAN", "starting_structure": "a calculated one from the Alexandria database"}, "values": {"sites": {"Sn": {"isomer_shift_mm_per_s": 2.52, "quadrupole_splitting_mm_per_s": -0.45, "Vzz_1e21_V_per_m2": 4.8, "asymmetry": 0.94, "Vzz_axis": "at 56° to its shortest bond (to Ga)"}}}, "ground_state": {"method": "r²SCAN", "program": "dft", "energy_above_hull_meV_per_atom": 87, "magnetic_order": "none"}, "notes_on_the_results": {"notes": ["At Sn, a coarser mesh of k-points changes the quadrupole splitting by 0.02 mm/s.", "By Löwdin's projections, Sn's valence shell holds 1.44 s and 2.37 p electrons, of which the p orbital along the axis of Vzz holds 0.75 electrons, and the two across it 0.81 each on average. These counts move charge from anions to cations, so they compare only between sites with like neighbours, and to about 0.03 electron. In our tests an imbalance of under 0.2 electron followed the gradient poorly. In a few test crystals an s electron was worth about +3.6 mm/s of shift, and a p electron −0.4."]}, "run_times": {"this_property": ["r²SCAN single point with electric field gradients, 2 runs (18 atoms): 31 s (216 k-points) and 66 s (480 k-points) on 16 vCPUs (Intel Xeon).", "r²SCAN single point (18 atoms, 216 k-points): 21 s on 16 vCPUs (AMD EPYC).", "Together these used 31 vCPU-minutes."]}}